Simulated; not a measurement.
{"formula": "AlOCl", "space_group": "Pca2_1", "property": "phonon spectrum", "method": {"name": "harmonic phonons by finite displacements in r²SCAN+rVV10", "program": "The DFT code for the forces and phonopy 4.13 for the interpolation, with our own scripts for the force constants and sums", "known_error": "In our tests of r²SCAN on insulators without moments, the highest optical frequency at Γ, without any longitudinal shift, was typically 1.3% from the measured one (91 crystals) and the entropy at 298 K 1.2% (62), with nine in ten within about 6 and 4%, but one soft polar mode was 30% too low."}, "notes": ["The force constants are from frozen waves at 8 distinct wavevectors, on a superlattice that is at least 9 Å across.", "The LO–TO splitting is from Born charges and ε∞ found by perturbation theory with r²SCAN.", "The optical frequencies at Γ are without the shift of the longitudinal modes.", "The sums over the modes are given whether or not the crystal survives to each temperature, and leave out anharmonicity and thermal expansion.", "An instability between the calculated wavevectors could be missed, as could a weak one to a uniform strain.", "The Debye temperature is that of a Debye spectrum with the same mean frequency, and can lie far from the usual one, which rests on the sound waves.", "The dispersion's lines are in the reciprocal axes of the conventional cell, and run from Γ up to the wave that doubles the primitive cell. A point with * is interpolated, which is least sure for the lowest branches, and can make a real mode imaginary. At ζ = 0 the longitudinal modes have their shift for that direction. On a superlattice under 10 Å across, a low mode with * can be off by half or more, as one was in our test of HfVGe.", "Wavevectors q are in the reciprocal axes of the conventional cell.", "The remaining notes are on the crystal's structure and ground state.", "The gap in r²SCAN+rVV10 is typically 20 to 30% too narrow, by our tests."], "caution": "Some of these results are doubtful; see the notes after them.", "values": {"has_imaginary_modes": null, "highest_frequency_cm-1": 848, "optical_frequencies_at_gamma_cm-1": [39, 75, 75, 80, 98, 114, 124, 136, 169, 180, 227, 251, 314, 317, 329, 338, 348, 411, 461, 470, 544, 562, 578, 588, 628, 688, 692, 720, 722, 727, 756, 761, 780], "highest_longitudinal_frequency_at_gamma_cm-1": 848, "frequencies_at_zone_boundary_cm-1": {"q = (0, 1/2, 0)": [20, 32, 46, 47, 60, 69, 85, 102, 116, 118, 132, 169, 182, 223, 249, 314, 318, 330, 338, 349, 416, 460, 483, 546, 561, 577, 600, 628, 688, 692, 720, 727, 730, 757, 760, 847], "q = (1/2, 1/2, 1/2)": [54, 54, 54, 54, 103, 103, 103, 103, 162, 162, 162, 162, 241, 241, 241, 241, 314, 314, 314, 314, 446, 446, 446, 446, 609, 609, 609, 609, 705, 705, 705, 705, 793, 793, 793, 793], "q = (1/2, 0, 1/2)": [55, 55, 55, 55, 109, 109, 109, 109, 158, 158, 158, 158, 241, 241, 241, 241, 314, 314, 314, 314, 445, 445, 445, 445, 610, 610, 610, 610, 705, 705, 705, 705, 792, 792, 792, 792], "q = (1/2, 0, 0)": [59, 59, 84, 84, 92, 92, 106, 106, 126, 126, 176, 176, 192, 192, 265, 265, 334, 334, 358, 358, 397, 397, 535, 535, 551, 551, 606, 606, 700, 700, 732, 732, 748, 748, 803, 803], "q = (1/2, 1/2, 0)": [62, 62, 82, 82, 95, 95, 104, 104, 129, 129, 173, 173, 192, 192, 265, 265, 334, 334, 357, 357, 398, 398, 536, 536, 556, 556, 602, 602, 699, 699, 735, 735, 754, 754, 793, 793], "q = (0, 1/2, 1/2)": [63, 63, 75, 75, 100, 100, 103, 103, 124, 124, 152, 152, 230, 230, 233, 233, 302, 302, 366, 366, 380, 380, 529, 529, 590, 590, 600, 600, 699, 699, 704, 704, 777, 777, 807, 807], "q = (0, 0, 1/2)": [71, 71, 79, 79, 96, 96, 104, 104, 120, 120, 151, 151, 230, 230, 234, 234, 302, 302, 365, 365, 381, 381, 526, 526, 587, 587, 605, 605, 699, 699, 704, 704, 771, 771, 812, 812]}, "dispersion_cm-1": {"(ζ, 0, 0)": {"ζ = 0": [0, 0, 0, 54, 75, 75, 80, 98, 114, 124, 136, 169, 189, 227, 251, 314, 317, 338, 344, 348, 411, 461, 470, 545, 562, 578, 588, 628, 688, 720, 722, 727, 755, 761, 780, 804], "ζ = 1/4*": [22, 52, 58, 83, 88, 96, 100, 111, 119, 127, 128, 160, 174, 254, 264, 274, 300, 322, 376, 380, 388, 414, 513, 545, 550, 566, 596, 620, 693, 710, 720, 739, 753, 756, 784, 808], "ζ = 1/2": [59, 59, 84, 84, 92, 92, 106, 106, 126, 126, 176, 176, 192, 192, 265, 265, 334, 334, 358, 358, 397, 397, 535, 535, 551, 551, 606, 606, 700, 700, 732, 732, 748, 748, 803, 803]}, "(0, ζ, 0)": {"ζ = 0": [0, 0, 0, 39, 75, 76, 80, 98, 114, 124, 136, 169, 180, 227, 251, 314, 318, 329, 338, 348, 415, 461, 483, 544, 562, 578, 600, 628, 688, 692, 720, 727, 730, 756, 761, 848], "ζ = 1/4*": [14, 20, 32, 42, 68, 73, 84, 99, 116, 120, 134, 169, 181, 225, 250, 314, 318, 329, 338, 348, 415, 461, 483, 545, 562, 578, 600, 628, 688, 692, 720, 727, 730, 756, 760, 848], "ζ = 1/2": [20, 32, 46, 47, 60, 69, 85, 102, 116, 118, 132, 169, 182, 223, 249, 314, 318, 330, 338, 349, 416, 460, 483, 546, 561, 577, 600, 628, 688, 692, 720, 727, 730, 757, 760, 847]}, "(0, 0, ζ)": {"ζ = 0": [0, 0, 0, 39, 75, 75, 95, 98, 115, 124, 136, 169, 180, 229, 256, 314, 317, 329, 345, 348, 411, 461, 470, 544, 562, 578, 588, 632, 692, 704, 722, 727, 756, 761, 780, 814], "ζ = 1/4*": [33, 51, 67, 82, 85, 86, 93, 107, 119, 130, 151, 160, 200, 215, 269, 272, 283, 322, 335, 342, 392, 479, 500, 512, 571, 587, 596, 621, 694, 703, 710, 715, 766, 778, 779, 820], "ζ = 1/2": [71, 71, 79, 79, 96, 96, 104, 104, 120, 120, 151, 151, 230, 230, 234, 234, 302, 302, 365, 365, 381, 381, 526, 526, 587, 587, 605, 605, 699, 699, 704, 704, 771, 771, 812, 812]}}, "density_of_states": {"bin_width_cm-1": 50, "percent_of_modes": [2, 15, 11, 7, 5, 5, 7, 6, 2, 3, 3, 5, 6, 3, 9, 8, 3]}, "mean_frequency_cm-1": 380, "mean_frequency_by_element_cm-1": {"Al": 443, "O": 524, "Cl": 172}, "debye_temperature_of_the_mean_frequency_K": 728, "widest_gap_cm-1": 55, "branch_groups": [{"branches": 28, "range_cm-1": [0, 632], "kinetic_energy_percent": {"Cl": 43, "Al": 36, "O": 22}}, {"branches": 8, "range_cm-1": [687, 848], "kinetic_energy_percent": {"O": 74, "Al": 26}}], "zero_point_energy_meV_per_atom": 70.6, "vibrational_free_energy_meV_per_atom": {"50 K": 70, "100 K": 68, "200 K": 56, "298 K": 37, "600 K": -56, "1000 K": -234}, "vibrational_entropy_J_per_K_mol_atoms": {"50 K": 2.6, "100 K": 7.3, "200 K": 15.3, "298 K": 21.8, "600 K": 36.4, "1000 K": 48.4}, "isochoric_heat_capacity_J_per_K_mol_atoms": {"50 K": 4.6, "100 K": 8.9, "200 K": 14.6, "298 K": 18.3, "600 K": 22.7, "1000 K": 24.1}, "isochoric_specific_heat_at_298_K_J_per_g_K": 0.699, "mean_on_site_force_constant_N_per_m": {"Al": 387, "O": 312, "Cl": 114}, "rms_displacement_along_one_axis_at_298_K_Å": null, "rms_displacement_along_one_axis_at_0_K_Å": null, "rms_displacement_by_axis_at_298_K_Å": null}, "measured": ["Measured on AlOCl (phase not stated): heat capacity 13.6 cal/(mol K), or 18.97 J/(K·mol of atoms) (298 K).", "Measured on AlOCl (phase not stated): heat capacity 56.9 J/(mol K) (298 K).", "Measured on AlOCl (phase not stated): heat capacity 13.6 cal/(mol K) (298 K).", "Measured on AlOCl (phase not stated): standard entropy 54.4 J/(mol K) (298 K).", "Measured on AlOCl (phase not stated): standard entropy 13 cal/(mol K) (298 K)."], "structure": {"cell": {"a": 5.491, "b": 8.154, "c": 4.918}, "sites": [["Al", "4a", 0.0884, 0.0986, 0], ["O", "4a", 0.1266, 0.0405, 0.3472], ["Cl", "4a", 0.006, 0.6637, 0.3947]], "relaxed_in": "r²SCAN+rVV10", "starting_structure": "a calculated one from the Materials Cloud three-dimensional crystals database, as copied in the data set Massive Atomic Diversity"}, "ground_state": {"method": "r²SCAN+rVV10", "program": "dft", "energy_above_hull_meV_per_atom": 40, "magnetic_order": "none"}, "notes_on_the_results": {"notes": ["The zone's boundary is listed only where a wave doubles the cell. The softest mode there has 44% of its kinetic energy on Al, 29% on O and 27% on Cl, and moves the atoms mostly along a.", "A mode at Γ or on the zone's boundary is too soft, beside the calculation's noise, to be sure of its frequency or that it's real, so the displacements are unsettled and may be far off, and the sums at 50 to 200 K are less sure than the rest.", "The remaining notes are on the crystal's structure and ground state.", "Another structure of this formula, one from the Materials Project in space group Pmmn, lies 35 meV per atom below the crystal."]}, "run_times": {"this_property": ["r²SCAN+rVV10 single point, 19 runs (12 atoms, 64 k-points): 11 to 14 s each on 4 vCPUs (AMD EPYC), summing to 4.2 min.", "r²SCAN+rVV10 single point, 63 runs (24 atoms, 32 k-points): 5 to 35 s each on 16 vCPUs, summing to 11 min.", "r²SCAN DFPT permittivity and Born charges with their ground state (12 atoms, 54 k-points, further k-points of its own for the field's response): 11 s on 16 vCPUs (AMD EPYC).", "phonopy, phonon spectrum and thermal properties from given force constants (12 atoms): 2 s on 4 vCPUs (AMD EPYC).", "phonopy, phonon density of states from given force constants (12 atoms): 2 s on 4 vCPUs (AMD EPYC).", "phonopy, phonon dispersion from given force constants (12 atoms): 1 s on 4 vCPUs (AMD EPYC).", "Together these used 3.3 vCPU-hours."]}}